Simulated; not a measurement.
{"formula": "Al4Sb3As", "space_group": "P-43m", "property": "a dopant's or impurity's charge states, levels and formation energy", "of": {"defect": "Ag on Al's site"}, "series": ["Guests on Al's site in Al4Sb3As (P-43m)", "Ag on Al's site in different crystals"], "results": {"r²SCAN+rVV10": {"method": {"name": "r²SCAN+rVV10 supercell at one k-point, searched from several starting structures in PBEsol, corrected for its size, and set against HSE06's band edges, with the energies of the states that are stable or nearly so from a larger supercell of 96 atoms at four k-points", "program": "VASP 6.6.1 for the supercells and the alignment of the band edges, and our DFT code for the host's permittivities, gap in HSE06 and competing phases, with our own scripts for the search, the relaxations and the size correction", "known_error": "As it's run here, against 33 measured levels of 4d and 5d metals on a site (21 in Si or Ge), this method was 0.18 eV off on average, or 14% of the gap (35% at worst), and mostly too high, where guessing mid-gap is 26% off. Any that it didn't find in the gap (5) count as at its edge. That passed our mark. The tests of the method as it's run here weren't blind: the calculation, and our rules for which values count, were refined after results on those cases had been seen, though nothing was fitted to them. Localised holes have come out as much as 0.8 eV too deep, which for Zn in Ga₂O₃ was 108% of the measured depth. Formation energies were checked only for 8 interstitial 3d metals in Si, and were 0.43 eV (16%) from measured ones on average, and mostly too low.", "formation_energies": "They are VASP's, all raised by 0.06 eV, which is our DFT code's difference from it on single points at a charge of −2, each with its own elements. That is because VASP's PAW files here are lighter."}, "values": {"host_band_gap_in_HSE06_eV": 1.42, "stable_charges": [0, -1, -2], "transition_levels": [{"charges": "0/-1", "above_valence_band_eV": null, "below_conduction_band_eV": null}, {"charges": "-1/-2", "rests_on": "the carrier's orbital in the distorted cell without it, which avoids self-interaction", "above_valence_band_eV": 0.99, "below_conduction_band_eV": 0.43, "kind": "hole localised at the defect"}], "formation_energy_with_fermi_level_at_valence_band_top_eV": {"+1": 1.75, "0": 1.68, "-1": 2.25, "-2": 3.24}, "formation_energy_with_fermi_level_in_mid_gap_eV": 1.53, "growth_for_these_energies": {"favours_the_defect": "most", "chemical_potentials_from_elements_at_0_K_eV": {"Ag": 0.0, "Al": -0.48}, "in_equilibrium_with": ["the phases into which the crystal would decompose, in its place", "elemental Ag", "elemental Sb", "solid AlSb from the Materials Project"]}, "unpaired_electrons": {"0": null, "-1": 1, "-2": 0}}, "bader_charges": {"method": "Bader's partition of r²SCAN+rVV10's density in our DFT code, on VASP's structures and spins, in units of e. They are usually much smaller than formal charges.", "by_the_cell's_charge": {"0": {"guest": -0.05, "atom_that_it_replaces": 1.91, "nearest_neighbours": [{"element": "Sb", "count": 3, "mean_charge": -1.34, "in_the_perfect_crystal": -1.87}, {"element": "As", "count": 1, "mean_charge": -1.76, "in_the_perfect_crystal": -2.03}]}, "−2": {"guest": -0.08, "atom_that_it_replaces": 1.91, "nearest_neighbours": [{"element": "Sb", "count": 3, "mean_charge": -1.62, "in_the_perfect_crystal": -1.87}, {"element": "As", "count": 1, "mean_charge": -1.81, "in_the_perfect_crystal": -2.03}]}}}, "second_code": {"method": "Our DFT code repeated the stable states in r²SCAN+rVV10 as single points on VASP's structures and spins, with its own PAW files and its own energies of the elements. It then searched each for a lower electronic state, with the spin free and the atoms held. The structures, the band edges, any change in a larger supercell and any hydrogen-like estimate are taken from the first calculation, so those aren't checked. For a localised carrier only the closed shell at its structure was repeated, since its energy is taken from that.", "levels_above_valence_band": {"(−1/−2)": {"VASP_eV": 0.99, "dft_eV": 0.98, "difference_as_percent_of_the_gap": -0.7}}, "formation_energy_from_the_elements_in_mid_gap": {"VASP_eV": 1.96, "dft_eV": 2.01, "difference_as_percent": 2.8}, "search_by_charge": {"0": "It found no state more than 0.05 eV lower.", "−2": "It found no state more than 0.05 eV lower."}}}, "HSE06": {"method": {"name": "HSE06 supercell at one k-point, with the atoms relaxed from where r²SCAN+rVV10 left them after a search in PBEsol, and corrected for its size, with r²SCAN+rVV10's changes of energy in a larger supercell of 96 atoms at four k-points", "program": "Our DFT code, after the semilocal runs in VASP 6.6.1, with our own scripts for the search, the relaxations and the size correction", "known_error": "As it's run here, against 33 measured levels of 4d and 5d metals on a site (21 in Si or Ge), this method was 0.12 eV off on average, or 10% of the gap (32% at worst), and mostly too high, where guessing mid-gap is 26% off. Any that it didn't find in the gap (6) count as at its edge. That passed our mark. The tests of the method as it's run here weren't blind: the calculation, and our rules for which values count, were refined after results on those cases had been seen, though nothing was fitted to them. It usually binds a localised hole less deeply than the study in r²SCAN does."}, "values": {"host_band_gap_eV": 1.42, "stable_charges": [0, -1, -2], "transition_levels": [{"charges": "0/-1", "above_valence_band_eV": 0.41, "below_conduction_band_eV": 1.02}, {"charges": "-1/-2", "above_valence_band_eV": 0.91, "below_conduction_band_eV": 0.51}], "capture_of_a_carrier": {"charge_before": -1, "captures": "electron", "zero_phonon_line_eV": 0.51, "relaxation_energy_eV": 0.14, "mean_phonon_energy_meV": 28, "huang_rhys_factor": 4.9, "classical_barrier_to_nonradiative_capture_eV": 0.26, "emission_peak_if_radiative_eV": 0.38, "emission_width_at_300_K_eV": 0.21}}}, "DD-RSH-CAM": {"method": {"name": "DD-RSH-CAM supercell at one k-point, with the atoms relaxed from where r²SCAN+rVV10 left them after a search in PBEsol, and corrected for its size, with r²SCAN+rVV10's changes of energy in a larger supercell of 96 atoms at four k-points", "program": "Our DFT code, after the semilocal runs in VASP 6.6.1, with our own scripts for the search, the relaxations and the size correction", "known_error": "As it's run here, against 31 measured levels of 4d and 5d metals on a site (21 in Si or Ge), this method was 0.17 eV off on average, or 13% of the gap (32% at worst), and mostly too high, where guessing mid-gap is 25% off. Any that it didn't find in the gap (6) count as at its edge. That passed our mark. It gave no value for 2 more. The tests of the method as it's run here weren't blind: the calculation, and our rules for which values count, were refined after results on those cases had been seen, though nothing was fitted to them. Localised holes have come out over 1 eV too deep, which for Li in MgO is over 150% of the measured depth."}, "values": {"host_band_gap_eV": 1.47, "stable_charges": [0, -1, -2], "transition_levels": [{"charges": "0/-1", "above_valence_band_eV": 0.44, "below_conduction_band_eV": 1.03}, {"charges": "-1/-2", "above_valence_band_eV": 0.95, "below_conduction_band_eV": 0.53}], "capture_of_a_carrier": {"charge_before": -1, "captures": "electron", "zero_phonon_line_eV": 0.53, "relaxation_energy_eV": 0.14, "mean_phonon_energy_meV": 28, "huang_rhys_factor": 5.2, "classical_barrier_to_nonradiative_capture_eV": 0.26, "emission_peak_if_radiative_eV": 0.38, "emission_width_at_300_K_eV": 0.21}}}}, "formation_energy_from_the_elements_in_mid_gap": {"about": "The guest comes from its element at 0 K, and any atom that it replaces returns to its own, so no compound limits their chemical potentials. The Fermi level is in the middle of HSE06's gap, and each method has its own lowest charge there. The elements have r²SCAN's structures and magnetic orders in each method, but for weak moments and moves worth under 0.05 eV, and any change that r²SCAN found in a larger supercell is added in each. Unless it's noted otherwise, the r²SCAN and rev-vdW-DF2 values are VASP's, shifted by our DFT code's difference from it on single points in r²SCAN. The HSE06 value comes from the same code and supercells as its levels, with no dispersion forces. The rev-vdW-DF2 value comes from single points in VASP on r²SCAN's structures and spins, at each charge within 0.5 eV of the lowest in r²SCAN. HSE06's and rev-vdW-DF2's formation energies haven't been checked against measurements.", "r²SCAN+rVV10": {"program": "VASP, shifted towards our DFT code", "charge": -1, "energy_eV": 2.01}, "HSE06": {"program": "our DFT code", "charge": -1, "energy_eV": 1.9, "by_charge_with_fermi_level_at_valence_band_top_eV": {"0": 2.21, "−1": 2.62, "−2": 3.53}}, "rev-vdW-DF2": {"no_value": "In r²SCAN the state in mid-gap has a localised carrier that this functional isn't expected to hold, so it wasn't run."}, "agreement": {"on_the_sign": "they agree", "spread_eV": 0.11, "spread_as_percent_of_the_mean_size": 6}}, "explaining_quantities": {"about": "These are for the first supercell, and the charges that came out stable, except those whose energy is only an estimate. Each functional relaxes from the last one's structure, and stops once it's predicted to gain under 8 meV more (16 in r²SCAN, after its first step), so distances may be a few hundredths of an Å off its own minimum, or still the last one's. One k-point can split bonds that should be equal, by as much as 6% for a soft centre in a narrow gap, and so a splitting of that size doesn't show a real distortion. A guest's move off its site may be false too. Orbitals are Kohn–Sham ones at the supercell's one k-point, which misses the band edges, and count from that functional's own valence-band top with no correction for the cell's charge, so they aren't transition levels. The nearest atoms needn't all be bonded.", "host_band_edges_on_r²SCAN+rVV10's_structure_with_the_mean_potentials_aligned": {"r²SCAN+rVV10": {"valence_band_top_eV": 0.0, "conduction_band_bottom_eV": 1.13}, "HSE06": {"valence_band_top_eV": -0.26, "conduction_band_bottom_eV": 1.17}}, "host_static_permittivity_in_r²SCAN_principal_values": [11.3, 11.3, 11.3], "r²SCAN+rVV10": {"moments_and_shares": "within VASP's atomic spheres", "nearest_atoms_of_the_replaced_atom_Å": {"As": [2.51], "Sb": [2.65, 2.65, 2.65]}, "by_charge": {"0": {"is_settled": false, "nearest_atoms_Å": {"As": [2.53], "Sb": [2.73, 2.74, 2.74]}, "guest_off_its_site_Å": 0.16, "the_cell's_moment_μB": 2, "moment_on_the_guest_μB": 0.17, "highest_filled_orbital": {"eV": -0.27, "percent_on_the_guest": 17}, "lowest_empty_orbital": {"eV": 0.09, "percent_on_the_guest": 20}}, "-1": {"nearest_atoms_Å": {"As": [2.55], "Sb": [2.7, 2.7, 2.72]}, "largest_move_of_a_host_atom_Å": 0.17, "percent_of_the_trapped_carrier_on_the_guest": 24}, "-2": {"nearest_atoms_Å": {"As": [2.55], "Sb": [2.69, 2.69, 2.7]}, "guest_off_its_site_Å": 0.1, "largest_move_of_a_host_atom_Å": 0.14, "the_cell's_moment_μB": 0, "highest_filled_orbital": {"eV": 0.27, "percent_on_the_guest": 24}, "lowest_empty_orbital": {"eV": 1.74, "percent_on_the_guest": 1}}}}, "HSE06": {"moments_and_shares": "Hirshfeld's and Voronoi's, in our DFT code", "nearest_atoms_of_the_replaced_atom_Å": {"As": [2.51], "Sb": [2.65, 2.65, 2.65]}, "by_charge": {"0": {"nearest_atoms_Å": {"As": [2.54], "Sb": [2.75, 2.75, 2.76]}, "guest_off_its_site_Å": 0.16, "largest_move_of_a_host_atom_Å": 0.19, "the_cell's_moment_μB": 2, "moment_on_the_guest_μB": 0.25, "highest_filled_orbital": {"eV": -0.3, "percent_on_the_guest": 10}, "lowest_empty_orbital": {"eV": 0.4, "percent_on_the_guest": 13}}, "-1": {"no_atom_moved_in_this_functional": true, "nearest_atoms_Å": {"As": [2.55], "Sb": [2.7, 2.71, 2.72]}, "guest_off_its_site_Å": 0.12, "largest_move_of_a_host_atom_Å": 0.16, "the_cell's_moment_μB": 1, "moment_on_the_guest_μB": 0.14, "highest_filled_orbital": {"eV": 0.02, "percent_on_the_guest": 13}, "lowest_empty_orbital": {"eV": 0.61, "percent_on_the_guest": 14}}, "-2": {"no_atom_moved_in_this_functional": true, "nearest_atoms_Å": {"As": [2.55], "Sb": [2.69, 2.69, 2.69]}, "guest_off_its_site_Å": 0.1, "largest_move_of_a_host_atom_Å": 0.14, "the_cell's_moment_μB": 0, "highest_filled_orbital": {"eV": 0.21, "percent_on_the_guest": 14}, "lowest_empty_orbital": {"eV": 2.08, "percent_on_the_guest": 1}}}}, "DD-RSH-CAM": {"moments_and_shares": "Hirshfeld's and Voronoi's, in our DFT code", "nearest_atoms_of_the_replaced_atom_Å": {"As": [2.51], "Sb": [2.65, 2.65, 2.65]}, "by_charge": {"0": {"nearest_atoms_Å": {"As": [2.55], "Sb": [2.76, 2.77, 2.77]}, "guest_off_its_site_Å": 0.16, "largest_move_of_a_host_atom_Å": 0.19, "the_cell's_moment_μB": 2, "moment_on_the_guest_μB": 0.23, "highest_filled_orbital": {"eV": -0.3, "percent_on_the_guest": 9}, "lowest_empty_orbital": {"eV": 0.49, "percent_on_the_guest": 12}}, "-1": {"nearest_atoms_Å": {"As": [2.56], "Sb": [2.72, 2.73, 2.75]}, "the_cell's_moment_μB": 1, "moment_on_the_guest_μB": 0.12, "highest_filled_orbital": {"eV": 0.01, "percent_on_the_guest": 12}, "lowest_empty_orbital": {"eV": 0.72, "percent_on_the_guest": 13}}, "-2": {"nearest_atoms_Å": {"As": [2.57], "Sb": [2.71, 2.71, 2.71]}, "guest_off_its_site_Å": 0.1, "largest_move_of_a_host_atom_Å": 0.16, "the_cell's_moment_μB": 0, "highest_filled_orbital": {"eV": 0.2, "percent_on_the_guest": 13}, "lowest_empty_orbital": {"eV": 2.12, "percent_on_the_guest": 1}}}}}, "structure": {"host": {"relaxed_in": "r²SCAN+rVV10", "relaxed_by": "our DFT code", "cell": {"a": 6.035}, "sites": [["Al", "4e", 0.2401, 0.2401, 0.2401], ["Sb", "3c", 0, 0.5, 0.5], ["As", "1a", 0, 0, 0]], "starting_structure": "an ordered model of a disordered alloy, made by putting other elements into a structure from the Materials Project or the Crystallography Open Database and relaxing it with the learned potential PET-OMat"}, "defect_in_r²SCAN+rVV10": {"supercell_vectors_Å": [[-6.035, -6.035, 6.035], [-6.035, 6.035, 6.035], [-6.035, 0.0, -12.07]], "the_16_nearest_atoms_from_the_guest_by_charge_Å": {"0, not settled": [["As", -1.47, -1.45, -1.45], ["Sb", 1.69, -1.3, 1.7], ["Sb", 1.69, 1.7, -1.31], ["Sb", -1.32, 1.7, 1.7], ["Al", 0.04, -2.83, -2.83], ["Al", -2.84, 0.04, -2.83], ["Al", -2.84, -2.84, 0.05], ["Al", 0.06, -2.77, 3.21], ["Al", 3.21, -2.77, 0.08], ["Al", 0.06, 3.22, -2.77], ["Al", -2.78, 3.22, 0.08], ["Al", 3.23, 0.09, -2.78], ["Al", -2.81, 0.09, 3.21], ["Al", 3.26, 3.27, 0.11], ["Al", 0.12, 3.27, 3.26], ["Al", 3.27, 0.1, 3.28]], "-1": [["As", -1.47, -1.46, -1.49], ["Sb", -1.33, 1.62, 1.7], ["Sb", 1.7, 1.61, -1.34], ["Sb", 1.68, -1.31, 1.69], ["Al", -2.84, -2.82, 0.01], ["Al", 0.02, -2.83, -2.86], ["Al", -2.83, 0.04, -2.86], ["Al", -2.77, 3.17, 0.12], ["Al", 3.19, -2.77, 0.06], ["Al", 0.04, -2.77, 3.19], ["Al", 0.13, 3.17, -2.79], ["Al", -2.85, 0.13, 3.21], ["Al", 3.23, 0.11, -2.83], ["Al", 3.22, 3.22, 0.05], ["Al", 0.05, 3.22, 3.24], ["Al", 3.25, 0.09, 3.26]], "-2": [["As", -1.46, -1.47, -1.48], ["Sb", -1.36, 1.66, 1.63], ["Sb", 1.62, 1.65, -1.37], ["Sb", 1.63, -1.38, 1.64], ["Al", -2.84, -2.85, 0.0], ["Al", -2.84, 0.01, -2.86], ["Al", 0.02, -2.85, -2.85], ["Al", -2.82, 0.13, 3.16], ["Al", 3.17, -2.82, 0.1], ["Al", 3.18, 0.13, -2.81], ["Al", 0.09, -2.83, 3.17], ["Al", -2.82, 3.2, 0.11], ["Al", 0.12, 3.21, -2.84], ["Al", 3.19, 0.01, 3.19], ["Al", 3.2, 3.22, -0.01], ["Al", 0.0, 3.22, 3.2]]}}}, "notes": {"on all the methods": ["Charges from +4 to −4 were calculated, in a supercell of 48 atoms whose images lie 10.5 Å apart. There, at one mean-value k-point, away from Γ, VASP relaxed 61 defect structures with PBEsol, and then, with r²SCAN+rVV10, the best at each charge that the defect held. A relaxation stops, often at its first step in the second functional, once it is predicted to gain under 4 meV more in the first or 8 meV in the second (16 after its first step), and that gain is counted. One that runs out of steps may have up to 50 meV left. The size correction (after Kumagai and Oba) uses a static permittivity of 11.3. Of the structures in PBEsol, 24 began from random distortions, at charges of +1, 0, −1 and −2. Where PBEsol left other forms near the best there, the lowest few were relaxed in r²SCAN+rVV10 too. That stage found no clearly lower state that is counted.", "Only the nearest neighbours are listed, so longer bonds may be left out.", "Every value leaves out spin–orbit coupling, which in r²SCAN+rVV10 narrows the host's gap by 0.18 eV (16%).", "The host was relaxed with its symmetry kept. On a coarser k-mesh that both codes took, VASP's gap with the supercell's PAW files differs from our DFT code's in HSE06 by +0.018 eV (+1.3%), and in DD-RSH-CAM by +0.088 eV (+6.0%). The conduction-band bottom is set by our DFT code's gap, so depths below it from VASP's cells would change by as much against VASP's own.", "DD-RSH-CAM's share of exact exchange comes from the electronic permittivity in r²SCAN, and wasn't made self-consistent. Fitted to the screening in the random-phase approximation on r²SCAN's bands, its inverse range is 1.16 Å⁻¹.", "The search can still miss a lower structure. In 91 settled defects of a random sample, twelve further random starting structures at each charge that they held lowered the least energy at some Fermi level by over 0.1 eV in 11, in r²SCAN's first supercell. The median of those falls was 0.4 eV (17% of the gap), and the largest 1.9 eV. Counting unstable charges too, 27 of 424 states fell by over 0.1 eV. This record's values include no such further random structures.", "To scale any error here, 0.1 eV is 7% of this crystal's gap in HSE06. The tests and other runs of ours that the methods' notes cite mostly used earlier builds of the programs."], "on r²SCAN+rVV10": ["Aligned by the mean electrostatic potential, HSE06's valence-band top lies 0.26 eV below r²SCAN+rVV10's, and its conduction-band bottom 0.04 eV above r²SCAN+rVV10's, whose gap is 1.13 eV with the supercell's settings. Unless it is said below, a deep level stays put while those edges move, so its depth changes by that edge's shift.", "With r²SCAN+rVV10, VASP also relaxed the states that are stable or nearly so in a larger supercell, of 96 atoms whose images lie 14.8 Å apart, and corrected them likewise. That changed their energies by −0.20 eV at 0, −0.05 eV at −1, −0.12 eV at −1 with the hole trapped and +0.04 eV at −2. In that cell they and the perfect crystal were last relaxed with four k-points in place of one, which by itself changed their energies by up to 0.07 eV, except that a state with a trapped or a widely spread carrier kept one, and takes that change from a state without it. One more state was run in that cell, but at a charge of +1, a carrier that was held in the first cell didn't stay localised there by our test, which can be too strict, so its energy is less sure. The results include those changes, while the structures and the relaxation that follows a capture are the first cell's. Any other charge takes the change of the nearest one that was repeated without a trapped carrier. Counting from the valence-band top, the first cell alone gave (0/−1) at 0.44 eV; (−1/−2) at 0.89 eV. A still larger cell might move (−1/−2) by up to as much again, either way.", "The level (0/−1) isn't settled, since if the localised hole comes out too deep, it comes out too near the valence band. The crossing (0/−2) doesn't depend on that, and lies 0.78 eV above the valence-band top. At the level (−1/−2) the hole is localised on and around one Sb (one with 1 Ag and 3 Al neighbours). Its energy is taken from the orbital that it empties, in the distorted cell with that orbital filled, since r²SCAN would spread it out, and moves with the valence-band top from r²SCAN to HSE06. No positive state was found to be stable in the gap (though the crossing (+1/0) lies only 0.07 eV inside the valence band).", "At a charge of −2, it has 1 As at 2.55 Å and 3 Sb at 2.69 Å, where Al had 1 As at 2.51 Å and 3 Sb at 2.65 Å. At a charge of 0, with two unpaired electrons and 71% of the atoms' spin on three Sb and one Ag, it has 1 As at 2.53 Å and 3 Sb at 2.74 Å, where Al had 1 As at 2.51 Å and 3 Sb at 2.65 Å. At a charge of −1 the defect has the localised hole. 28% of its orbital is on one Sb, with 24% on one Ag and 17% in all on two more Sb nearby. The first Sb's 3 bonds to Al, of 2.61 Å, lengthen by 0.04 Å, and its bond to Ag, of 2.70 Å, lengthens by 0.02 Å.", "These energies put the crystal 26 meV per atom above its competing phases of other formulas, which is within the functional's error, so it is taken as level with them, which narrows the chemical potentials' range or fixes them.", "The following capture's numbers are only for information, and aren't settled, since the carrier is loosely trapped, and in an earlier test in GaN such a one's emission came out 0.8 eV too low, or 23% of its gap. At a charge of −1 the defect can capture an electron from the conduction-band bottom, which frees 0.43 eV. The atoms then move, by 2.5 amu^½ Å in mass-weighted distance, and give 0.13 eV to phonons, so the emission peaks at 0.30 eV. Of that relaxation, 0.03 eV is the correction for the cell's size, mostly for the ions' polarisation beyond it. The motion and its forces are only those within the cell. By the forces that set off that motion, the phonons' mean energy is 28 meV, and so the Huang–Rhys factor is 4.6. That makes the band 0.14 eV wide at half its height in the cold, and 0.20 eV at 300 K. The two states' parabolas cross 0.18 eV up, which is the classical barrier to capture without light. Any error in HSE06's gap passes into these energies.", "Where Ag has a partly filled d or f shell, its levels are less sure, since r²SCAN misplaces such a shell. The spin isn't settled, since in the first supercell, with no unpaired electrons the charge of 0 lies only about 0.05 eV higher than with two.", "These numbers aren't settled, and are only for information. With the Fermi level at the valence-band top, the formation energy came out at 2.67 eV at a charge of +2. Counted from the valence-band top, the runs put the level (0/−1) at 0.57 eV.", "In GaN, two holes that spread as far over their neighbours as this one still came out about 0.2 eV too deep, or 6% of its gap, in the larger supercell. The charge −1 is stable by only 0.21 eV, which is within this method's error, so it may not be stable at all.", "The chemical potentials rest on energies at 0 K in r²SCAN+rVV10, by our DFT code, of the elements, the host and any competing phases, each relaxed within its symmetry and searched for lower magnetic states in small cells. Those phases were picked from lists of known and predicted crystals by earlier calculations and learned potentials' estimates, so one may have been missed. Unmeasured cells that seem to be only the host with a little of the guest weren't counted."], "on HSE06": ["Our DFT code then relaxed the perfect cell and seven of the defect's structures in HSE06, on the same lattice but without dispersion forces. The perfect cell's atoms moved by up to 0.01 Å, which gained 0.00 eV, and the defect's structures were given the same moves beforehand. The valence-band top and the gap of 1.42 eV are HSE06's by our DFT code for the crystal's own cell, whose atoms were relaxed likewise, but on a k-mesh and with its symmetry kept. That hardly changed the gap.", "At each structure's end our DFT code searched for a lower electronic state, with the net spin free. The atoms were held in that search, so it can miss a state that is lower only once they have moved. For the states that count it found none more than 0.03 eV lower.", "With r²SCAN+rVV10, VASP also relaxed the states that are stable or nearly so in a larger supercell, of 96 atoms whose images lie 14.8 Å apart, and corrected them likewise. That changed their energies by −0.20 eV at 0, −0.12 eV at −1 and +0.04 eV at −2. In that cell they and the perfect crystal were last relaxed with four k-points in place of one, which by itself changed their energies by up to 0.07 eV, except that a state with a trapped or a widely spread carrier kept one, and takes that change from a state without it. One more state was run in that cell, but at a charge of +1, a carrier that was held in the first cell didn't stay localised there by our test, which can be too strict, so its energy is less sure. HSE06 wasn't run in that cell, and its energies at those charges are given the same changes. A still larger cell might move a level by up to as much again, either way. Any other charge takes the change of the nearest one that was repeated without a trapped carrier. Where its own hole is spread and not trapped, that state takes the change of the one without it.", "As the Fermi level rises through the gap, the defect's charge goes from 0 to −1, then −2. (0/−1) lies 0.41 eV above the valence-band top and 1.02 eV below the conduction-band bottom. (−1/−2) lies 0.91 eV above the valence-band top and 0.51 eV below the conduction-band bottom. No positive state was found to be stable in the gap (though the crossing (+1/0) lies only 0.21 eV inside the valence band).", "Counting from the valence-band top, the study from r²SCAN+rVV10's energies, in the same gap, has (0/−1) unsettled at 0.57 eV; (−1/−2) at 1.00 eV. That study's energy at a charge of −1 isn't plain r²SCAN's, whose self-interaction tends to spread a carrier. The trapped hole's energy is taken from its orbital, as calculated in the same structure without that carrier.", "At a charge of −2, it has 1 As at 2.55 Å and 3 Sb at 2.69 Å, where Al had 1 As at 2.52 Å and 3 Sb at 2.65 Å. At a charge of −1, with one unpaired electron and 57% of the atoms' spin on two Sb and one Ag, it has 1 As at 2.55 Å and 3 Sb at 2.71 Å, where Al had 1 As at 2.52 Å and 3 Sb at 2.65 Å. At a charge of 0, with two unpaired electrons and 63% of the atoms' spin on three Sb and one Ag, it has 1 As at 2.54 Å and 3 Sb at 2.75 Å, where Al had 1 As at 2.52 Å and 3 Sb at 2.65 Å.", "The defect's own relaxation in HSE06 gained 0.05 eV at +2, 0.01 eV at +1, 0.00 eV at 0, 0.00 eV at −1 and 0.00 eV at −2. With self-interaction taken out, the study in r²SCAN traps a hole 1.00 eV from the valence-band top, at a charge of −1. Methods can differ by half an eV or more on such a carrier, even on one structure.", "At a charge of −1 the defect can capture an electron from the conduction-band bottom, which frees 0.51 eV. The atoms then move, by 2.5 amu^½ Å in mass-weighted distance, and give 0.14 eV to phonons, so the emission peaks at 0.38 eV. Of that relaxation, 0.03 eV is the correction for the cell's size, mostly for the ions' polarisation beyond it. The motion and its forces are only those within the cell. By the forces that set off that motion, the phonons' mean energy is 28 meV, and so the Huang–Rhys factor is 4.9. That makes the band 0.14 eV wide at half its height in the cold, and 0.21 eV at 300 K. The two states' parabolas cross 0.26 eV up, which is the classical barrier to capture without light. Any error in HSE06's gap passes into these energies. Stiff modes rule the phonons' mean energy, so the Huang–Rhys factor is a lower bound. This isn't the light of a transition within Ag's own d or f shells, which wasn't calculated. This hybrid's light, as it's calculated here, wasn't checked against measurement. This capture's relaxation rests on one k-point in the first supercell, and has no usable check on more. ", "Where Ag has a partly filled d or f shell, its levels are less sure, since its starting structures and spins come from semilocal functionals, and a hybrid too can misplace such a shell.", "The search can miss holes that are trapped on separate anions, and the hybrid was given a further start for them only where its notes say so, on one choice of atoms. So a state with several holes may lie lower than any here, by some tenths of an eV or more, which would move or add levels on the valence band's side."], "on DD-RSH-CAM": ["Our DFT code then relaxed the perfect cell and seven of the defect's structures in DD-RSH-CAM, on the same lattice but without dispersion forces. The perfect cell's atoms hardly moved. The valence-band top and the gap of 1.47 eV are DD-RSH-CAM's by our DFT code for the crystal's own cell, whose atoms were relaxed likewise, but on a k-mesh and with its symmetry kept. That hardly changed the gap. DD-RSH-CAM's share of exact exchange falls from 100% at short range to 10% at long range, which is the inverse of the crystal's electronic permittivity, and is half way between at 0.4 Å.", "At each structure's end our DFT code searched for a lower electronic state, with the net spin free. The atoms were held in that search, so it can miss a state that is lower only once they have moved. For the states that count it found none more than 0.03 eV lower.", "With r²SCAN+rVV10, VASP also relaxed the states that are stable or nearly so in a larger supercell, of 96 atoms whose images lie 14.8 Å apart, and corrected them likewise. That changed their energies by −0.20 eV at 0, −0.12 eV at −1 and +0.04 eV at −2. In that cell they and the perfect crystal were last relaxed with four k-points in place of one, which by itself changed their energies by up to 0.07 eV, except that a state with a trapped or a widely spread carrier kept one, and takes that change from a state without it. One more state was run in that cell, but at a charge of +1, a carrier that was held in the first cell didn't stay localised there by our test, which can be too strict, so its energy is less sure. DD-RSH-CAM wasn't run in that cell, and its energies at those charges are given the same changes. A still larger cell might move a level by up to as much again, either way. Any other charge takes the change of the nearest one that was repeated without a trapped carrier. Where its own hole is spread and not trapped, that state takes the change of the one without it.", "As the Fermi level rises through the gap, the defect's charge goes from 0 to −1, then −2. (0/−1) lies 0.44 eV above the valence-band top and 1.03 eV below the conduction-band bottom. (−1/−2) lies 0.95 eV above the valence-band top and 0.53 eV below the conduction-band bottom. No positive state was found to be stable in the gap (though the crossing (+1/0) lies only 0.15 eV inside the valence band).", "Counting from the valence-band top, the study from r²SCAN+rVV10's energies, in HSE06's gap of 1.4 eV, has (0/−1) unsettled at 0.57 eV; (−1/−2) at 1.00 eV. That puts (−1/−2) 0.43 eV below HSE06's conduction-band bottom. That study's energy at a charge of −1 isn't plain r²SCAN's, whose self-interaction tends to spread a carrier. The trapped hole's energy is taken from its orbital, as calculated in the same structure without that carrier.", "At a charge of −2, it has 1 As at 2.57 Å and 3 Sb at 2.71 Å, where Al had 1 As at 2.51 Å and 3 Sb at 2.65 Å. At a charge of −1, with one unpaired electron and 45% of the atoms' spin on two Sb, it has 1 As at 2.56 Å and 3 Sb at 2.72 to 2.75 Å, where Al had 1 As at 2.51 Å and 3 Sb at 2.65 Å. At a charge of 0, with two unpaired electrons and 63% of the atoms' spin on three Sb and one Ag, it has 1 As at 2.55 Å and 3 Sb at 2.77 Å, where Al had 1 As at 2.51 Å and 3 Sb at 2.65 Å.", "The defect's own relaxation in DD-RSH-CAM gained 0.05 eV at +2, 0.02 eV at +1, 0.01 eV at 0, 0.01 eV at −1 and 0.01 eV at −2. With self-interaction taken out, the study in r²SCAN traps a hole 1.00 eV from the valence-band top, at a charge of −1. Methods can differ by half an eV or more on such a carrier, even on one structure.", "At a charge of −1 the defect can capture an electron from the conduction-band bottom, which frees 0.53 eV. The atoms then move, by 2.6 amu^½ Å in mass-weighted distance, and give 0.14 eV to phonons, so the emission peaks at 0.38 eV. Of that relaxation, 0.03 eV is the correction for the cell's size, mostly for the ions' polarisation beyond it. The motion and its forces are only those within the cell. By the forces that set off that motion, the phonons' mean energy is 28 meV, and so the Huang–Rhys factor is 5.2. That makes the band 0.15 eV wide at half its height in the cold, and 0.21 eV at 300 K. The two states' parabolas cross 0.26 eV up, which is the classical barrier to capture without light. Any error in DD-RSH-CAM's gap passes into these energies. Stiff modes rule the phonons' mean energy, so the Huang–Rhys factor is a lower bound. This isn't the light of a transition within Ag's own d or f shells, which wasn't calculated. This hybrid's light, as it's calculated here, wasn't checked against measurement. This capture's relaxation rests on one k-point in the first supercell, and has no usable check on more. ", "Where Ag has a partly filled d or f shell, its levels are less sure, since its starting structures and spins come from semilocal functionals, and a hybrid too can misplace such a shell.", "The search can miss holes that are trapped on separate anions, and the hybrid was given a further start for them only where its notes say so, on one choice of atoms. So a state with several holes may lie lower than any here, by some tenths of an eV or more, which would move or add levels on the valence band's side."]}, "run_times": ["HSE06 single point, with a search for lower states, in our DFT code, 2 runs (48 atoms): 92 to 194 s each on 8 vCPUs (Intel Xeon).", "HSE06 relaxation, with a search for lower states, in our DFT code, 8 runs (48 atoms): 146 to 741 s each on 8 vCPUs (AMD EPYC, Intel Xeon).", "HSE06 band edges of the host in our DFT code, 2 runs (8 atoms): 10 to 18 s each on 16 vCPUs (Intel Xeon).", "HSE06 relaxation of the host's own cell in our DFT code (8 atoms): 12 s on 8 vCPUs (Intel Xeon).", "DD-RSH-CAM single point, with a search for lower states, in our DFT code, 2 runs (48 atoms): 115 to 481 s each on 8 vCPUs (AMD EPYC, Intel Xeon).", "DD-RSH-CAM relaxation, with a search for lower states, in our DFT code, 8 runs (48 atoms): 150 to 1,249 s each on 8 vCPUs (AMD EPYC, Intel Xeon).", "DD-RSH-CAM band edges of the host in our DFT code, 2 runs (8 atoms): 21 to 41 s each on 16 vCPUs (Intel Xeon).", "DD-RSH-CAM relaxation of the host's own cell in our DFT code (8 atoms): 22 s on 8 vCPUs (Intel Xeon).", "HSE06 single point of a reference in our DFT code, 2 runs (1 atoms): 9 s each on 8 vCPUs (AMD EPYC).", "r²SCAN+rVV10 single point, with a search for lower states, in our DFT code, 4 runs (48 atoms): 85 to 273 s each on 8 vCPUs (Intel Xeon).", "r²SCAN+rVV10 single point of a reference in our DFT code, 2 runs (1 atoms): 4 s each on 8 vCPUs (AMD EPYC)."]}